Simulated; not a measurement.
{"formula": "RbCeMnTe3", "space_group": "Cmcm", "property": "magnetic ground state among collinear orders", "method": {"name": "r²SCAN+rVV10", "program": "dft", "known_error": "On compounds of Ce, Yb and the actinides in our tests, it told rightly whether a magnet has a net moment or is an antiferromagnet in 29 of 41, and gave moments to 30 of 43 that have no magnetic order. Its competing phases and elements may have used any of our builds. Put on one zero, their energies agreed within 0.13 meV per atom in nine of ten, but about one magnetic run in fifty ended in another state."}, "notes": ["The moments are spins alone, and a site's is that within a sphere whose radius is about 0.4 of its atom's shortest bond.", "The values with spin–orbit coupling rest on a further run, with no atom moved and the spins started along c. All the others leave it out. A small change in Ce's spin doesn't show that the coupling matters little.", "r²SCAN leaves the 4f electron of trivalent Ce at the Fermi level, which can make an insulator a metal. A partly filled 4f shell has several states in r²SCAN, and a calculation can end in one that is up to 0.1 eV per atom above the lowest.", "The moment on Ce is the spin alone, without the orbital moment, which opposes the spin and is usually larger."], "caution": "Some of these results are doubtful; see the notes after them.", "values": {"magnetic_order": "antiferromagnetic", "kind_of_order_is_decided_in_this_method": true, "net_moment_μB_per_formula_unit": 0.0, "site_moments_μB": {"Ce": [1.04, -1.04], "Mn": [4.29, -4.29]}, "with_spin_orbit": {"sizes_of_spin_moments_μB": {"Ce": 1.03, "Mn": 4.29}}, "without_it_on_the_same_k_points": {"sizes_of_spin_moments_μB": {"Ce": 1.04, "Mn": 4.29}}, "list_of_orders": [{"order": "the ground state's order (spins opposed in all of the Mn–Mn pairs at 4.58 Å, none at 6.18 Å, all of the Ce–Ce pairs at 6.06 Å and half of the Ce–Mn pairs at 7.88 Å)", "energy_meV_per_magnetic_atom": -12.2}, {"order": "spins opposed in all of the Mn–Mn pairs at 4.58 Å, all at 6.18 Å, none of the Ce–Ce pairs at 6.06 Å and all of the Ce–Mn pairs at 7.88 Å", "energy_meV_per_magnetic_atom": -7.7}, {"order": "spins opposed in all of the Mn–Mn pairs at 4.58 Å, all at 6.18 Å, none of the Ce–Ce pairs at 6.06 Å and none of the Ce–Mn pairs at 7.88 Å", "energy_meV_per_magnetic_atom": -7.6}, {"order": "parallel spins", "energy_meV_per_magnetic_atom": 0}, {"order": "Ce opposed to Mn (spins opposed in none of the Mn–Mn pairs at 4.58 Å, none at 6.18 Å, none of the Ce–Ce pairs at 6.06 Å and all of the Ce–Mn pairs at 7.88 Å)", "energy_meV_per_magnetic_atom": 14.0}]}, "structure": {"cell": {"a": 4.562, "b": 15.774, "c": 12.108}, "sites": [["Rb", "4c", 0, 0.2546, 0.25], ["Ce", "4a", 0, 0, 0], ["Mn", "4c", 0, 0.5381, 0.25], ["Te", "4c", 0, 0.9362, 0.25], ["Te", "8f", 0, 0.3672, 0.5642]], "relaxed_in": "r²SCAN+rVV10", "starting_structure": "a calculated one from the Open Quantum Materials Database"}, "ground_state": {"method": "r²SCAN+rVV10", "program": "dft", "energy_above_hull_meV_per_atom": 5}, "notes_on_the_results": {"notes": ["By their coarse meshes of k-points, the list's energies can be several meV off.", "Mn spins are opposed in all of the Mn–Mn pairs at 4.56 Å and in none at 6.17 Å. Ce spins are opposed in all of the Ce–Ce pairs at 4.56 Å and in all at 6.05 Å.", "This is the lowest state found from ten collinear starts. The list's distances and energies, per Ce or Mn atom, are from rougher runs with fewer k-points, on the structure relaxed from parallel spins. With the two compared states relaxed and with the full k-points, this state lies 12.1 meV per Ce or Mn atom below parallel spins. The list leaves out further states, from −3.5 up.", "Beside the open 4f shell of trivalent Ce, the gap in r²SCAN+rVV10 usually opens at the 4f levels, and one of this size was typically a third of HSE06's in our tests."]}}